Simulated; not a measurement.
{"material": "amorphous SiO₂/largely crystalline HfO₂ with an oxide layer of 75% Ac and 25% Pm", "family": "dipole layers between amorphous silica and largely crystalline hafnia", "design": {"dopant": "Ac", "codopant": "Pm", "share": 25}, "added_cations_1e14_per_cm2": {"Ac": 5.44, "Pm": 1.81}, "method": "Learned potentials made this structure. NEP89 quenched the two films, and PET-MAD relaxed them, and then, with every mass set to 25 u, melted the middle of the stack at 5000 K, held it at 3200 K for 4.5 ps, cooled it to 1400 K in 9 ps and then to 100 K, and relaxed it. r²SCAN in our DFT code at 500 eV (PAW, Γ point, dipole correction) then relaxed it for up to 12 steps, towards 0.12 eV/Å. Atoms tagged 0 stayed where the potentials put them, and those tagged 2 moved as one body. The undoped stacks' and crystalline oxides' values were calculated beforehand in our DFT code, with the same PAW files. A threshold shift is the vacuum step of a blank, which is the same stack with a layer of HfO₂, less this stack's. The learned potential is poor for open 4f shells, so it melted La in place of Pm, and only the DFT relaxation tells the two apart. There Pm is trivalent, with its 4f electrons held in the core, so their levels are left out of the gap.", "check_against_measurements": "This method missed its check: for six elements, differences between mean shifts were 0.32 V off, where 0.25 was allowed and predicting no change gives 0.44. That supports a large change's direction, and not its size. The other quantities are unchecked. No measured shift was compared for Ac. No measured shift was compared for Pm.", "limits": "There is no silicon channel, gate metal or fixed charge, and the layer was put at the interface by hand. The potentials have no explicit long-range electrostatics. PET-MAD's energies favour large dipoles more than r²SCAN's do, so it probably exaggerates differences between layers. The slab's free faces can set its gap. The melt's height is fixed by an assumed volume for each oxide, which the added thickness mostly repeats.", "note": "This is one small glass. Its step scatters from glass to glass by 0.6 to 1.2 V, depending on the layer, so only the mean of many is a prediction. A state's shares are as our DFT code divides it among the atoms, and another division would give other shares.", "caution": "Some of these results are doubtful; see the notes after them.", "zero_of_the_shifts": "The blank only adds HfO₂ to HfO₂, which should shift nothing, yet its vacuum step lies 0.26 ± 0.05 V from that of the stack with no layer, for an unknown cause. So the zero of these shifts is unsure by about that much, and those from the blank were mostly more negative than the measured ones.", "threshold_shift_of_all_cells_V": {"mean": -0.536, "standard_error": 0.059, "cells": 127, "mean_from_the_stack_with_no_layer": -0.267}, "r2SCAN": {"vacuum_step_hafnia_less_silica_eV": 0.209, "slab_gap_eV": 3.801, "highest_filled_state_shares": {"Si": 0.0, "O": 0.95, "Hf": 0.04, "Pm": 0.0, "Ac": 0.0}, "lowest_empty_state_shares": {"Si": 0.15, "O": 0.7, "Hf": 0.04, "Pm": 0.02, "Ac": 0.1}, "threshold_shift_V": -1.475, "largest_force_left_eV_per_angstrom": 0.076, "dopants": {"Ac": {"effective_coordination_number": 5.86, "oxygen_bond_angstrom": 2.542, "share_of_its_oxygens_on_Si": 0.36, "share_of_its_oxygens_on_Hf": 0.61}, "Pm": {"effective_coordination_number": 5.84, "oxygen_bond_angstrom": 2.39, "share_of_its_oxygens_on_Si": 0.17, "share_of_its_oxygens_on_Hf": 0.75}}, "Si_O_Si_bridges": 46, "oxygens_on_one_Si": 5, "O_O_bonds": 0}, "structure_from_the_learned_potentials": {"cell_angstrom": [10.5, 10.5, 30.0], "elements": "Si O Si O O O O O O Si O O Si O O O Si O O O Si O O O Si O O O O O Si O Si Si Si Si Si Si O O O O O Si Si O O O Si O O Si O Si Si O O Si O Si O O O O Si O O O O O Si O O O O Hf O O O O Hf O O Hf O Hf Hf O O O O O Hf O Hf O Hf O Hf Hf Hf O Hf O Hf O Hf O Hf O O Hf O O Hf O Hf O O O O O O Hf Hf Hf Hf O O O O Hf O O O O O O O O O Hf O O Pm O O O Ac O Ac Ac Ac Ac O Ac O O Pm O O O O O", "tags": "11010110011110111000000011111010111100011100100100101001100110111001000112222112122212121111211211121212221122211211221112111221122222221111221211111111111111111111", "positions_angstrom": [[5.696, 0.78, 13.628], [8.664, 1.011, 12.752], [9.562, 9.841, 6.578], [10.306, 8.692, 12.458], [8.583, 8.67, 5.97], [1.762, 4.323, 11.978], [4.783, 0.596, 12.121], [3.155, 3.699, 8.133], [9.185, 4.072, 5.873], [3.077, 5.174, 11.541], [3.044, 0.223, 10.117], [10.239, 0.254, 10.728], [7.72, 7.949, 9.766], [2.905, 9.26, 7.866], [3.712, 8.22, 10.184], [5.935, 3.152, 10.274], [2.669, 9.281, 9.456], [1.441, 1.63, 7.568], [7.373, 2.01, 6.052], [2.531, 6.176, 7.583], [7.741, 3.559, 6.504], [5.068, 5.57, 7.862], [2.299, 7.861, 5.642], [6.284, 1.317, 8.324], [3.247, 0.412, 11.728], [1.419, 2.854, 9.87], [9.218, 8.44, 10.024], [6.844, 4.741, 12.211], [2.025, 3.23, 16.42], [8.574, 0.166, 7.595], [6.423, 8.536, 12.268], [7.752, 3.458, 8.16], [3.507, 8.082, 11.773], [7.032, 2.467, 9.253], [5.736, 3.584, 11.831], [9.285, 1.39, 11.338], [7.122, 0.737, 7.068], [2.515, 6.272, 5.965], [0.587, 4.054, 7.588], [2.775, 9.416, 12.369], [4.47, 0.29, 14.593], [3.351, 5.474, 10.0], [2.121, 0.061, 5.664], [1.067, 1.28, 6.0], [7.858, 5.999, 11.852], [4.037, 5.784, 5.488], [10.129, 0.573, 5.665], [1.239, 8.778, 10.046], [3.575, 5.255, 8.417], [0.416, 9.106, 7.09], [6.012, 2.464, 12.978], [7.108, 8.424, 6.669], [9.292, 5.507, 12.262], [5.492, 5.781, 6.302], [1.964, 9.177, 6.539], [6.715, 8.85, 10.715], [4.926, 7.937, 12.55], [1.657, 3.068, 8.305], [7.347, 8.009, 8.228], [1.329, 2.824, 11.457], [7.569, 6.416, 10.312], [6.373, 9.893, 6.509], [2.776, 6.664, 12.221], [4.318, 4.325, 12.1], [10.389, 9.131, 10.904], [0.985, 2.749, 5.29], [1.237, 5.369, 5.417], [8.197, 1.915, 10.259], [6.233, 7.219, 6.036], [6.572, 4.59, 5.976], [0.334, 4.105, 5.988], [7.411, 7.328, 12.762], [2.761, 1.512, 18.809], [2.398, 8.246, 22.889], [0.635, 3.313, 24.704], [4.147, 7.133, 23.176], [5.893, 5.726, 22.69], [8.347, 9.732, 17.03], [0.643, 1.751, 21.012], [7.651, 0.506, 24.641], [6.018, 0.313, 20.59], [4.143, 3.317, 24.702], [0.642, 0.504, 24.647], [4.141, 1.882, 23.178], [9.779, 7.609, 15.633], [0.647, 7.13, 23.182], [9.404, 2.814, 20.484], [7.639, 3.316, 24.7], [5.784, 4.194, 19.369], [8.155, 4.497, 20.387], [2.011, 6.666, 18.663], [4.158, 1.949, 21.048], [9.389, 4.465, 24.277], [6.018, 6.684, 18.872], [6.135, 5.698, 20.624], [2.385, 0.469, 22.692], [7.236, 8.286, 17.957], [2.894, 4.317, 19.1], [2.206, 5.183, 17.116], [2.389, 4.465, 24.277], [2.36, 0.566, 20.552], [5.891, 2.997, 22.882], [9.064, 5.836, 16.588], [4.14, 5.756, 24.644], [0.637, 1.879, 23.175], [4.153, 8.565, 24.704], [9.394, 6.104, 20.426], [0.65, 6.993, 21.028], [5.892, 4.466, 24.271], [7.647, 8.565, 24.702], [5.898, 8.249, 22.881], [5.934, 5.05, 17.453], [9.418, 2.269, 18.558], [9.39, 5.725, 22.696], [2.075, 5.606, 20.472], [7.677, 1.716, 20.976], [9.4, 9.718, 24.273], [9.4, 8.247, 22.889], [4.994, 3.128, 17.196], [0.144, 4.752, 17.386], [5.492, 8.824, 17.159], [0.652, 8.562, 24.71], [9.085, 6.999, 18.522], [4.267, 2.818, 19.206], [0.178, 2.525, 16.983], [7.642, 1.881, 23.171], [5.9, 9.715, 24.272], [0.286, 4.505, 20.416], [1.724, 9.488, 19.618], [5.894, 0.473, 22.69], [7.638, 5.758, 24.649], [7.647, 7.132, 23.176], [4.144, 0.506, 24.646], [2.388, 2.993, 22.892], [9.396, 0.472, 22.686], [2.383, 5.721, 22.694], [4.179, 9.9, 20.612], [4.119, 6.481, 20.875], [7.648, 6.962, 21.078], [2.801, 9.044, 16.841], [0.641, 5.754, 24.654], [2.398, 9.715, 24.278], [6.83, 9.31, 19.644], [9.389, 3.0, 22.884], [3.948, 8.256, 19.086], [1.996, 6.388, 15.513], [9.643, 5.011, 14.876], [7.642, 4.146, 16.668], [8.836, 9.919, 14.621], [2.26, 1.664, 12.128], [0.554, 8.828, 17.723], [7.247, 1.679, 17.257], [3.244, 1.05, 16.482], [8.377, 3.29, 13.909], [0.87, 0.647, 16.811], [4.175, 7.898, 15.427], [9.384, 1.98, 15.606], [6.618, 9.774, 13.29], [0.374, 6.58, 13.752], [7.136, 6.646, 16.553], [4.242, 5.856, 16.773], [10.262, 2.654, 11.829], [5.584, 1.21, 18.868], [6.865, 1.161, 14.841]]}, "structure_after_r2SCAN": {"cell_angstrom": [10.5, 10.5, 30.0], "elements": "Si O Si O O O O O O Si O O Si O O O Si O O O Si O O O Si O O O O O Si O Si Si Si Si Si Si O O O O O Si Si O O O Si O O Si O Si Si O O Si O Si O O O O Si O O O O O Si O O O O Hf O O O O Hf O O Hf O Hf Hf O O O O O Hf O Hf O Hf O Hf Hf Hf O Hf O Hf O Hf O Hf O O Hf O O Hf O Hf O O O O O O Hf Hf Hf Hf O O O O Hf O O O O O O O O O Hf O O Pm O O O Ac O Ac Ac Ac Ac O Ac O O Pm O O O O O", "tags": "11010110011110111000000011111010111100011100100100101001100110111001000112222112122212121111211211121212221122211211221112111221122222221111221211111111111111111111", "positions_angstrom": [[5.818, 0.82, 13.55], [8.626, 1.083, 12.66], [9.562, 9.841, 6.578], [10.407, 8.708, 12.389], [8.583, 8.67, 5.97], [1.867, 4.311, 11.969], [4.978, 0.6, 11.974], [3.155, 3.699, 8.133], [9.185, 4.072, 5.873], [3.133, 5.224, 11.543], [3.14, 0.25, 10.075], [10.265, 0.273, 10.67], [7.801, 7.968, 9.748], [2.905, 9.26, 7.866], [3.791, 8.234, 10.147], [5.956, 3.178, 10.246], [2.742, 9.302, 9.46], [1.441, 1.63, 7.568], [7.373, 2.01, 6.052], [2.531, 6.176, 7.583], [7.741, 3.559, 6.504], [5.068, 5.57, 7.862], [2.299, 7.861, 5.642], [6.284, 1.317, 8.324], [3.416, 0.437, 11.683], [1.449, 2.844, 9.86], [9.31, 8.459, 9.926], [6.985, 4.754, 12.115], [2.158, 3.467, 16.245], [8.574, 0.166, 7.595], [6.547, 8.54, 12.255], [7.752, 3.458, 8.16], [3.614, 8.097, 11.743], [7.046, 2.466, 9.257], [5.81, 3.653, 11.801], [9.334, 1.424, 11.293], [7.122, 0.737, 7.068], [2.515, 6.272, 5.965], [0.587, 4.054, 7.588], [2.926, 9.454, 12.334], [4.523, 0.324, 14.411], [3.352, 5.496, 9.982], [2.121, 0.061, 5.664], [1.067, 1.28, 6.0], [8.005, 6.016, 11.779], [4.037, 5.784, 5.488], [10.129, 0.573, 5.665], [1.311, 8.812, 10.018], [3.575, 5.255, 8.417], [0.416, 9.106, 7.09], [6.025, 2.534, 12.94], [7.108, 8.424, 6.669], [9.456, 5.565, 12.158], [5.492, 5.781, 6.302], [1.964, 9.177, 6.539], [6.831, 8.884, 10.702], [5.048, 7.904, 12.47], [1.657, 3.068, 8.305], [7.347, 8.009, 8.228], [1.425, 2.818, 11.456], [7.675, 6.43, 10.245], [6.373, 9.893, 6.509], [2.816, 6.717, 12.19], [4.44, 4.473, 12.081], [10.45, 9.156, 10.849], [0.985, 2.749, 5.29], [1.237, 5.369, 5.417], [8.275, 1.96, 10.185], [6.233, 7.219, 6.036], [6.572, 4.59, 5.976], [0.334, 4.105, 5.988], [7.536, 7.321, 12.703], [2.824, 1.8, 18.648], [2.519, 8.517, 22.704], [0.756, 3.584, 24.519], [4.268, 7.404, 22.99], [6.013, 5.997, 22.504], [8.482, 9.915, 16.934], [0.77, 1.999, 20.847], [7.772, 0.777, 24.455], [6.133, 0.564, 20.412], [4.264, 3.588, 24.517], [0.762, 0.775, 24.461], [4.261, 2.153, 22.992], [9.895, 7.76, 15.47], [0.768, 7.401, 22.997], [9.543, 3.066, 20.319], [7.76, 3.587, 24.514], [5.858, 4.459, 19.234], [8.265, 4.743, 20.191], [2.133, 6.934, 18.481], [4.264, 2.211, 20.877], [9.51, 4.736, 24.092], [6.089, 6.952, 18.717], [6.236, 5.979, 20.448], [2.506, 0.74, 22.507], [7.327, 8.512, 17.853], [2.98, 4.578, 18.938], [2.294, 5.416, 16.934], [2.51, 4.736, 24.092], [2.502, 0.81, 20.374], [6.012, 3.268, 22.697], [9.143, 6.02, 16.455], [4.26, 6.028, 24.458], [0.758, 2.15, 22.99], [4.274, 8.836, 24.518], [9.508, 6.332, 20.265], [0.752, 7.257, 20.84], [6.013, 4.738, 24.086], [7.767, 8.836, 24.516], [6.018, 8.52, 22.695], [6.022, 5.275, 17.305], [9.596, 2.491, 18.416], [9.511, 5.996, 22.511], [2.194, 5.89, 20.287], [7.798, 1.988, 20.795], [9.521, 9.989, 24.088], [9.521, 8.518, 22.703], [5.104, 3.374, 17.047], [0.25, 4.968, 17.252], [5.577, 9.103, 17.117], [0.772, 8.833, 24.524], [9.179, 7.202, 18.358], [4.36, 3.077, 19.031], [0.352, 2.712, 16.838], [7.763, 2.152, 22.986], [6.02, 9.986, 24.087], [0.41, 4.755, 20.267], [1.892, 9.705, 19.499], [6.015, 0.744, 22.504], [7.759, 6.029, 24.464], [7.768, 7.404, 22.991], [4.264, 0.777, 24.46], [2.509, 3.264, 22.707], [9.516, 0.743, 22.5], [2.504, 5.992, 22.508], [4.324, 10.138, 20.397], [4.216, 6.785, 20.7], [7.768, 7.219, 20.899], [2.927, 9.232, 16.775], [0.762, 6.025, 24.469], [2.519, 9.986, 24.092], [7.068, 9.626, 19.505], [9.51, 3.271, 22.698], [4.01, 8.503, 18.886], [2.098, 6.581, 15.306], [9.742, 5.152, 14.769], [7.732, 4.364, 16.525], [9.016, 10.083, 14.59], [2.416, 1.685, 12.1], [0.641, 9.031, 17.646], [7.41, 1.86, 17.197], [3.422, 1.237, 16.344], [8.424, 3.405, 13.88], [1.014, 0.843, 16.609], [4.318, 8.115, 15.307], [9.509, 2.137, 15.514], [6.71, 9.763, 13.286], [0.423, 6.71, 13.704], [7.209, 6.879, 16.407], [4.326, 6.063, 16.647], [10.368, 2.627, 11.833], [5.645, 1.454, 18.708], [6.934, 1.229, 14.776]]}, "notes_on_the_results": {"known_limit": "Where our DFT code holds a lanthanide's 4f shell in the core, it uses pslibrary's PAW files with an added f projector. That projector was set by agreement with VASP, so a repeat in VASP isn't wholly independent. "}, "run_times": ["melt and quench of 2 cells with the learned potential PET-MAD, 64 runs (164 atoms): 2,032 to 6,404 s each on 4 vCPUs (AMD EPYC, Intel Xeon).", "r²SCAN relaxation in our DFT code, 127 runs (164 atoms): 385 to 2,608 s each on 16 vCPUs (AMD EPYC, Intel Xeon).", "HSE06 single point in our DFT code, 4 runs (164 atoms): 927 to 1,540 s each on 16 vCPUs (AMD EPYC)."]}